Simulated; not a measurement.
{"series": "Bi at charge +1 in amorphous films", "what_changes": "the film", "about": "These values are gathered from the members' own records, and the series may have further members that aren't given here. A pair of members is compared in the methods that have both. The methods disagree on it if two put it in opposite orders, each by more than any stated margin, and it's otherwise too close to tell if one is within that margin. Signs are counted likewise. A percentage is null where the mean size is within the margin. Agreement between methods doesn't show that they're right.", "quantities": [{"quantity": "the barrier to moving 10 Å from the lowest site, in eV", "methods_and_checks": ["Plane-wave PAW DFT, at Γ, as means over one to four periodic amorphous cells. The cells were quenched by a learned potential, or built by bond switching with an assumed chemistry and annealed by one, and then relaxed by DFT. r²SCAN found the structures. The other methods are single points at its lowest sites and its one or two highest tops, and may themselves prefer others. DD-PBE0 is PBE0 with 1/ε∞ of exact exchange. The guest is one added atom, and a charge is the whole cell's. The barriers missed their check, as singly charged ions' barriers in SiO₂ and As₂Se₃ were about a quarter too low, and most other films and charges are unchecked. Cells scatter by about 20%, and barriers over 2.8 eV are usually too high, as lower chains are missed."], "members": [{"member": "amorphous AlN", "note": "Some have doubts on their state or path.", "r²SCAN": 5.4, "r²SCAN+rVV10": 5.41, "PBEsol": 5.09, "HSE06": 5.39, "DD-PBE0": 5.38}, {"member": "amorphous Al₂O₃", "note": "Some have doubts on their state or path.", "r²SCAN": 4.48, "r²SCAN+rVV10": 4.44, "PBEsol": 4.08, "HSE06": 4.48, "DD-PBE0": 4.62}, {"member": "amorphous Al₂SiO₅", "note": "Some have doubts on their state or path.", "r²SCAN": 4.02, "r²SCAN+rVV10": 4.0, "PBEsol": 3.64, "HSE06": 4.0, "DD-PBE0": 4.07}, {"member": "amorphous Al₃O₃N", "r²SCAN": 3.68, "r²SCAN+rVV10": 3.66, "PBEsol": 3.38, "HSE06": 3.67, "DD-PBE0": 3.71}, {"member": "amorphous As₂Se₃", "note": "Some have doubts on their state or path.", "r²SCAN": 2.02, "r²SCAN+rVV10": 1.99, "HSE06": 2.07}, {"member": "amorphous GeO₂", "note": "Some have doubts on their state or path.", "r²SCAN": 3.37, "r²SCAN+rVV10": 3.37, "DD-PBE0": 3.52}, {"member": "amorphous GeSe", "r²SCAN+rVV10": 1.92, "PBEsol": 1.64, "HSE06": 2.07, "DD-PBE0": 1.84}, {"member": "amorphous Ge₂As₃Se₅", "note": "Some have doubts on their state or path.", "r²SCAN+rVV10": 1.88, "PBEsol": 1.63, "HSE06": 2.03, "DD-PBE0": 1.88}, {"member": "amorphous Hf₂Si₂O₅N₂", "note": "Some have doubts on their state or path.", "r²SCAN": 4.33, "PBEsol": 3.67, "DD-PBE0": 4.37}, {"member": "amorphous La₂O₃", "note": "r²SCAN's cells give 4.80. Some have doubts on their state or path. Cell 2 partly crystallised and is left out, though other metals' means in this film may include it. Cell 3 partly crystallised and is left out, though other metals' means in this film may include it.", "r²SCAN+rVV10": 4.81, "PBEsol": 4.45, "HSE06": 4.91, "DD-PBE0": 4.93}, {"member": "amorphous La₂Si₂O₇", "note": "Some have doubts on their state or path.", "r²SCAN": 3.11, "r²SCAN+rVV10": 3.07, "PBEsol": 2.77, "HSE06": 3.15, "DD-PBE0": 3.18}, {"member": "amorphous MgSiO₃", "note": "Some have doubts on their state or path.", "r²SCAN+rVV10": 3.68, "PBEsol": 3.43, "DD-PBE0": 3.6}, {"member": "amorphous Na₂Si₂O₅", "note": "Some have doubts on their state or path.", "r²SCAN": 2.25, "r²SCAN+rVV10": 2.22, "PBEsol": 2.11, "HSE06": 2.29, "DD-PBE0": 2.32}, {"member": "amorphous SiO₂ with one OH group to six Si", "note": "Some have doubts on their state or path.", "r²SCAN": 2.05, "r²SCAN+rVV10": 2.02, "PBEsol": 1.86, "HSE06": 2.04, "DD-PBE0": 2.04}, {"member": "amorphous Si₃N₄", "note": "Some have doubts on their state or path.", "r²SCAN": 5.47, "r²SCAN+rVV10": 5.48, "PBEsol": 5.1, "HSE06": 5.39, "DD-PBE0": 5.4}, {"member": "amorphous Y₂Si₂O₇", "r²SCAN+rVV10": 3.7, "PBEsol": 3.29, "HSE06": 3.6}, {"member": "borophosphosilicate glass with three B and two P to 14 Si", "note": "Some have doubts on their state or path.", "r²SCAN": 2.41, "r²SCAN+rVV10": 2.37, "PBEsol": 2.16, "HSE06": 2.47, "DD-PBE0": 2.46}, {"member": "densified amorphous SiO₂", "note": "Some have doubts on their state or path.", "r²SCAN+rVV10": 2.37, "PBEsol": 1.99, "HSE06": 2.36}, {"member": "hydrogenated amorphous silicon carbonitride (SiCN:H) with 21% H", "note": "Some have doubts on their state or path.", "r²SCAN": 4.02, "r²SCAN+rVV10": 4.01, "PBEsol": 3.63, "HSE06": 4.05, "DD-PBE0": 4.04}, {"member": "phosphosilicate glass with one P to eight Si", "r²SCAN": 1.5, "r²SCAN+rVV10": 1.5, "PBEsol": 1.37, "HSE06": 1.52, "DD-PBE0": 1.58}, {"member": "silicon-rich hydrogenated amorphous silicon nitride (SiN:H) with 13% H", "r²SCAN+rVV10": 6.21, "PBEsol": 5.42, "HSE06": 6.07, "DD-PBE0": 6.1}]}]}